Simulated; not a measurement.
{"formula": "BaEr2NiO5", "space_group": "Immm", "property": "effective masses", "method": {"name": "r²SCAN+U without spin–orbit coupling or phonons, as the bare bands' conductivity masses, averaged over each edge's carriers at 300 K", "program": "Our DFT code and BoltzTraP2 26.3.1", "known_error": "We have no test on magnets, whose masses depend strongly on the functional and the U."}, "notes": ["A carrier's mass is the harmonic mean over directions.", "The distance to the next band is the least at one k-point, among the states within 0.1 eV of the edge.", "The masses are averaged over magnetic domains.", "Real 4f levels, which are left out, can lie within the gap, and then take the place of a band edge.", "The moments are held in their order, which a real crystal may have lost at 300 K. Another order, even of nearly the same energy, can halve or double a heavy mass.", "These masses can depend strongly on the U, and with the same U two codes differed by a quarter in one of our tests. Real carriers in such a crystal may hop as small polarons, which are left out.", "The remaining notes are on the crystal's structure and ground state.", "Er is calculated as trivalent, with its 4f electrons held in the core, so their moment and levels are left out. Its PAW file is pslibrary's, regenerated with an added f projector that was set by agreement with VASP.", "In our tests on oxides of divalent Mn or Ni, the gap in r²SCAN with a U was mostly too narrow, by up to 1.8 eV.", "r²SCAN+U can choose the wrong magnetic order, or give one to a crystal that really has none."], "values": {"electron_mass_mₑ": 0.75, "electron_masses_by_direction_mₑ": {"along c": 0.56, "along a": 0.81, "along b": 0.99}, "electron_density_of_states_mass_mₑ": 0.75, "effective_density_of_conduction_states_at_300_K_per_cm3": 1.6e+19, "distance_to_the_next_conduction_band_of_its_spin_eV": 0.76, "hole_mass_mₑ": 1.6, "hole_masses_by_direction_mₑ": {"along a": 0.66, "along c": 3.8, "along b": 8.6}, "hole_density_of_states_mass_mₑ": 2.7, "effective_density_of_valence_states_at_300_K_per_cm3": 1.1e+20, "distance_to_the_next_valence_band_of_its_spin_eV": 0.41}, "structure": {"cell": {"a": 3.748, "b": 5.708, "c": 11.239}, "sites": [["Ba", "2a", 0, 0, 0], ["Er", "4j", 0.5, 0, 0.297], ["Ni", "2c", 0.5, 0.5, 0], ["O", "2d", 0.5, 0, 0.5], ["O", "8l", 0, 0.2395, 0.3491]], "relaxed_in": "r²SCAN+U (U = 2.4 eV on Ni)", "starting_structure": "a measured one from the Crystallography Open Database"}, "ground_state": {"method": "r²SCAN+U", "program": "our DFT code", "energy_above_hull_meV_per_atom": 12, "magnetic_order_without_4f_moments": "antiferromagnetic"}, "notes_on_the_results": {"notes": ["The magnetic cell is twice as large as the crystal's primitive cell. That folds the bands, so the next band can be the same one, brought from another wavevector."]}, "run_times": {"this_property": ["Our DFT code, r²SCAN+U single point with band energies, 5 runs (18 atoms, 180 k-points, spin-polarised): from 28 s (bands at 67 k-points) to 73 s (bands at 320 k-points) on 16 vCPUs (AMD EPYC), summing to 4.0 min.", "BoltzTraP2, band interpolation and Boltzmann transport (18 atoms, 6 bands, 575 irreducible k-points): 6 s on 4 vCPUs (AMD EPYC).", "Together these used 64 vCPU-minutes."]}}